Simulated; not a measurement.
{"material": "amorphous SiO₂/largely crystalline HfO₂ with an oxide layer of 75% Ag and 25% Mo", "family": "dipole layers between amorphous silica and largely crystalline hafnia", "design": {"dopant": "Mo", "codopant": "Ag", "share": 75}, "added_cations_1e14_per_cm2": {"Ag": 5.44, "Mo": 1.81}, "method": "Learned potentials made this structure. NEP89 quenched the two films, and PET-MAD relaxed them, and then, with every mass set to 25 u, melted the middle of the stack at 5000 K, held it at 3200 K for 4.5 ps, cooled it to 1400 K in 9 ps and then to 100 K, and relaxed it. r²SCAN at 500 eV (PAW, Γ point, dipole correction) then relaxed it for up to 12 steps, towards 0.12 eV/Å. Atoms tagged 0 stayed where the potentials put them, and those tagged 2 moved as one body. The undoped stacks' and crystalline oxides' values were calculated beforehand in the DFT code, with the same PAW files. A threshold shift is the vacuum step of a blank, which is the same stack with a layer of HfO₂, less this stack's.", "check_against_measurements": "This method missed its check: for six elements, differences between mean shifts were 0.32 V off, where 0.25 was allowed and predicting no change gives 0.44. That supports a large change's direction, and not its size. The other quantities are unchecked. No measured shift was compared for Ag. No measured shift was compared for Mo.", "limits": "There is no silicon channel, gate metal or fixed charge, and the layer was put at the interface by hand. The potentials have no explicit long-range electrostatics. PET-MAD's energies favour large dipoles more than r²SCAN's do, so it probably exaggerates differences between layers. The slab's free faces can set its gap. The melt's height is fixed by an assumed volume for each oxide, which the added thickness mostly repeats.", "note": "This is one small glass. Its step scatters from glass to glass by 0.6 to 1.2 V, depending on the layer, so only the mean of many is a prediction. A state's shares are as the DFT code divides it among the atoms, and another division would give other shares.", "zero_of_the_shifts": "The blank only adds HfO₂ to HfO₂, which should shift nothing, yet its vacuum step lies 0.26 ± 0.05 V from that of the stack with no layer, for an unknown cause. So the zero of these shifts is unsure by about that much, and those from the blank were mostly more negative than the measured ones.", "threshold_shift_of_all_cells_V": {"mean": -0.892, "standard_error": 0.084, "cells": 124, "mean_from_the_stack_with_no_layer": -0.617}, "r2SCAN": {"vacuum_step_hafnia_less_silica_eV": -1.505, "slab_gap_eV": 1.523, "highest_filled_state_shares": {"O": 0.41, "Si": 0.02, "Hf": 0.0, "Ag": 0.56, "Mo": 0.01}, "lowest_empty_state_shares": {"O": 0.36, "Si": 0.01, "Hf": 0.03, "Ag": 0.03, "Mo": 0.57}, "threshold_shift_V": -0.121, "largest_force_left_eV_per_angstrom": 0.105, "dopants": {"Ag": {"effective_coordination_number": 2.71, "oxygen_bond_angstrom": 2.27, "share_of_its_oxygens_on_Si": 0.6, "share_of_its_oxygens_on_Hf": 0.3}, "Mo": {"effective_coordination_number": 4.1, "oxygen_bond_angstrom": 1.794, "share_of_its_oxygens_on_Si": 0.11, "share_of_its_oxygens_on_Hf": 0.67}}, "Si_O_Si_bridges": 43, "oxygens_on_one_Si": 10, "O_O_bonds": 0}, "structure_from_the_learned_potentials": {"cell_angstrom": [10.5, 10.5, 29.0], "elements": "O O O Si O Si Si Si O O O O O O Si O Si Si O O O O O O Si O Si O O Si Si Si O Si O O O Si Si O O O O O O O O Si O O O Si O Si O O O O O O Si O Si O Si O Si O Si O Si O O O O O O O Hf O O O O O O Hf Hf Hf O Hf O Hf O O Hf O O O O O O O O O O Hf O O Hf O O O O Hf O Hf Hf O O O O Hf O Hf O O Hf O O O Hf Hf O O Hf Hf Hf Hf O Hf Hf O O Hf Ag O O O O O Ag Mo Ag Ag O Ag Mo O O O Ag", "tags": "10100011111111100111100011000101010111110011101110101110000000100111000011211211212212221111122212121121122211221111222221211221111121222221222111111111111111111", "positions_angstrom": [[6.069, 7.583, 11.483], [4.009, 0.845, 5.825], [1.594, 1.835, 11.999], [4.506, 9.771, 5.94], [3.148, 3.468, 6.292], [2.521, 4.906, 6.889], [3.08, 5.043, 9.852], [9.171, 2.974, 9.316], [5.25, 9.755, 12.804], [9.973, 6.067, 11.839], [9.644, 0.772, 11.431], [10.206, 9.054, 12.538], [1.671, 5.477, 10.476], [8.354, 6.296, 17.641], [5.027, 0.432, 13.957], [4.399, 2.02, 8.185], [7.486, 9.611, 6.131], [4.225, 2.284, 9.778], [3.799, 1.268, 13.255], [3.678, 0.991, 10.585], [7.639, 9.692, 12.103], [7.993, 0.663, 5.99], [10.472, 0.589, 6.375], [8.596, 8.468, 5.717], [6.176, 9.212, 11.564], [6.638, 5.299, 10.121], [9.773, 7.464, 6.273], [3.448, 8.718, 5.229], [9.188, 4.302, 8.402], [2.858, 0.859, 11.978], [3.411, 1.947, 6.888], [6.958, 6.092, 16.729], [0.634, 7.739, 5.384], [0.059, 2.126, 11.61], [2.069, 1.305, 7.546], [2.295, 9.843, 12.041], [1.686, 7.329, 12.493], [9.143, 9.75, 11.531], [0.818, 6.632, 11.24], [8.077, 3.152, 10.477], [2.666, 6.396, 6.181], [0.243, 10.16, 8.77], [9.017, 8.945, 10.12], [3.185, 3.466, 10.15], [9.939, 3.019, 12.781], [9.349, 5.873, 6.2], [5.889, 9.708, 10.007], [1.294, 8.862, 12.831], [0.82, 7.846, 10.13], [8.902, 1.745, 8.268], [5.635, 2.759, 10.349], [9.834, 4.478, 6.914], [4.193, 5.961, 10.587], [6.683, 3.857, 10.896], [0.064, 2.761, 10.106], [1.863, 9.152, 7.069], [10.144, 7.732, 7.85], [6.03, 9.548, 5.358], [9.42, 3.087, 6.109], [0.948, 4.583, 7.063], [9.185, 1.55, 6.668], [3.348, 5.159, 8.246], [5.66, 6.573, 10.263], [7.209, 9.273, 7.694], [2.166, 7.961, 5.955], [6.493, 4.102, 12.476], [10.304, 8.644, 9.178], [5.983, 7.375, 16.716], [1.078, 0.036, 7.43], [4.611, 9.432, 7.538], [5.838, 8.989, 8.492], [5.655, 7.423, 8.881], [0.62, 9.539, 18.23], [0.419, 5.917, 18.368], [1.699, 4.148, 23.719], [6.371, 1.328, 14.18], [8.391, 7.607, 19.87], [4.138, 0.639, 23.769], [9.724, 0.688, 18.496], [0.596, 2.316, 18.168], [1.734, 2.401, 21.762], [5.92, 0.671, 20.19], [1.698, 0.648, 23.715], [6.95, 7.642, 23.72], [3.1, 0.732, 19.254], [5.575, 4.142, 22.246], [0.327, 4.145, 22.243], [8.244, 5.891, 23.343], [8.393, 4.243, 19.663], [7.055, 2.31, 19.588], [6.166, 5.267, 17.985], [2.015, 5.915, 19.634], [3.151, 2.951, 17.197], [4.14, 4.141, 23.77], [5.575, 0.64, 22.247], [9.388, 0.644, 23.771], [3.137, 7.608, 19.917], [1.736, 9.393, 21.761], [7.166, 5.214, 15.427], [9.391, 4.143, 23.769], [5.702, 9.621, 18.156], [0.623, 7.754, 20.063], [9.707, 2.396, 21.953], [8.531, 2.356, 18.009], [2.225, 0.199, 16.591], [8.242, 9.391, 23.345], [9.712, 9.396, 21.956], [4.459, 2.391, 21.956], [7.128, 9.486, 19.621], [0.572, 4.054, 20.07], [6.985, 5.894, 21.76], [9.71, 5.893, 21.95], [8.36, 0.688, 19.948], [4.544, 4.037, 18.414], [5.851, 7.57, 19.932], [9.944, 4.038, 18.332], [8.241, 2.393, 23.346], [4.46, 9.39, 21.953], [6.986, 9.387, 21.762], [6.95, 4.145, 23.716], [1.7, 7.642, 23.713], [4.259, 0.358, 17.47], [1.736, 5.89, 21.757], [9.84, 7.742, 18.391], [5.799, 4.053, 20.101], [4.46, 5.891, 21.953], [0.324, 0.646, 22.246], [2.769, 4.429, 14.696], [8.565, 9.46, 18.11], [3.295, 9.026, 17.898], [2.086, 9.355, 19.646], [1.905, 2.312, 19.699], [9.392, 7.641, 23.766], [0.6, 0.661, 20.148], [0.327, 7.642, 22.241], [5.578, 7.64, 22.246], [2.991, 5.89, 23.342], [2.99, 2.392, 23.344], [4.14, 7.64, 23.77], [7.309, 5.903, 19.688], [2.992, 9.389, 23.344], [6.984, 2.391, 21.763], [6.947, 0.642, 23.716], [4.646, 7.639, 18.266], [6.587, 3.109, 15.709], [3.082, 4.009, 19.786], [9.964, 0.298, 16.193], [4.661, 0.063, 15.506], [1.446, 9.283, 14.404], [0.179, 8.04, 16.41], [8.272, 5.464, 13.165], [0.858, 9.695, 16.101], [0.645, 4.791, 13.466], [8.083, 2.277, 13.37], [1.44, 2.037, 14.977], [4.663, 4.203, 13.608], [1.893, 3.398, 15.854], [3.539, 5.861, 18.095], [0.363, 4.206, 16.367], [5.56, 2.23, 18.034], [7.826, 0.377, 15.583]]}, "structure_after_r2SCAN": {"cell_angstrom": [10.5, 10.5, 29.0], "elements": "O O O Si O Si Si Si O O O O O O Si O Si Si O O O O O O Si O Si O O Si Si Si O Si O O O Si Si O O O O O O O O Si O O O Si O Si O O O O O O Si O Si O Si O Si O Si O Si O O O O O O O Hf O O O O O O Hf Hf Hf O Hf O Hf O O Hf O O O O O O O O O O Hf O O Hf O O O O Hf O Hf Hf O O O O Hf O Hf O O Hf O O O Hf Hf O O Hf Hf Hf Hf O Hf Hf O O Hf Ag O O O O O Ag Mo Ag Ag O Ag Mo O O O Ag", "tags": "10100011111111100111100011000101010111110011101110101110000000100111000011211211212212221111122212121121122211221111222221211221111121222221222111111111111111111", "positions_angstrom": [[6.208, 7.413, 11.406], [4.009, 0.845, 5.825], [1.592, 1.63, 11.898], [4.506, 9.771, 5.94], [3.148, 3.468, 6.292], [2.521, 4.906, 6.889], [3.083, 5.02, 9.845], [9.188, 2.97, 9.31], [5.235, 9.477, 12.708], [9.812, 6.003, 11.585], [9.59, 0.724, 11.425], [10.267, 8.999, 12.52], [1.596, 5.334, 10.349], [8.363, 5.828, 17.31], [5.028, 0.192, 13.786], [4.399, 2.02, 8.185], [7.486, 9.611, 6.131], [4.262, 2.208, 9.776], [3.805, 1.038, 13.101], [3.636, 0.886, 10.448], [7.678, 9.535, 12.14], [7.993, 0.663, 5.99], [10.472, 0.589, 6.375], [8.596, 8.468, 5.717], [6.248, 9.04, 11.519], [6.422, 5.119, 9.946], [9.773, 7.464, 6.273], [3.448, 8.718, 5.229], [9.188, 4.302, 8.402], [2.845, 0.655, 11.837], [3.411, 1.947, 6.888], [6.98, 5.639, 16.382], [0.634, 7.739, 5.384], [0.076, 2.039, 11.58], [2.069, 1.305, 7.546], [2.325, 9.62, 11.841], [1.596, 7.08, 12.382], [9.167, 9.68, 11.533], [0.723, 6.487, 11.083], [8.101, 3.178, 10.469], [2.666, 6.396, 6.181], [0.243, 10.16, 8.77], [9.033, 8.906, 10.112], [3.359, 3.478, 10.225], [10.035, 2.956, 12.767], [9.349, 5.873, 6.2], [5.943, 9.65, 10.018], [1.35, 8.651, 12.678], [0.837, 7.787, 10.075], [8.902, 1.745, 8.268], [5.725, 2.497, 10.334], [9.834, 4.478, 6.914], [4.099, 6.052, 10.574], [6.629, 3.746, 10.807], [0.073, 2.704, 10.089], [1.863, 9.152, 7.069], [10.144, 7.732, 7.85], [6.03, 9.548, 5.358], [9.42, 3.087, 6.109], [0.948, 4.583, 7.063], [9.185, 1.55, 6.668], [3.348, 5.159, 8.246], [5.616, 6.493, 10.198], [7.209, 9.273, 7.694], [2.166, 7.961, 5.955], [6.418, 4.039, 12.366], [10.317, 8.637, 9.166], [5.966, 6.882, 16.408], [1.078, 0.036, 7.43], [4.611, 9.432, 7.538], [5.838, 8.989, 8.492], [5.655, 7.423, 8.881], [0.622, 9.057, 17.917], [0.449, 5.418, 18.004], [1.712, 3.648, 23.353], [6.372, 1.084, 13.935], [8.412, 7.097, 19.531], [4.15, 0.139, 23.403], [9.701, 0.208, 18.153], [0.565, 1.849, 17.802], [1.747, 1.902, 21.397], [5.914, 0.181, 19.821], [1.71, 0.148, 23.35], [6.963, 7.143, 23.354], [3.111, 0.237, 19.022], [5.588, 3.642, 21.88], [0.34, 3.645, 21.878], [8.256, 5.392, 22.978], [8.398, 3.76, 19.334], [7.044, 1.819, 19.229], [6.222, 4.694, 17.562], [2.03, 5.429, 19.282], [3.046, 2.496, 16.993], [4.153, 3.641, 23.404], [5.588, 0.141, 21.881], [9.401, 0.144, 23.406], [3.152, 7.128, 19.579], [1.749, 8.893, 21.396], [7.26, 4.866, 15.032], [9.404, 3.643, 23.404], [5.68, 9.102, 17.859], [0.641, 7.25, 19.702], [9.719, 1.896, 21.588], [8.502, 1.866, 17.676], [2.218, -0.141, 16.433], [8.254, 8.891, 22.979], [9.724, 8.896, 21.59], [4.471, 1.891, 21.59], [7.15, 8.97, 19.264], [0.579, 3.565, 19.71], [6.998, 5.394, 21.395], [9.722, 5.394, 21.584], [8.347, 0.193, 19.6], [4.53, 3.573, 18.079], [5.857, 7.044, 19.576], [9.921, 3.561, 17.988], [8.253, 1.893, 22.981], [4.473, 8.89, 21.588], [6.999, 8.888, 21.397], [6.963, 3.645, 23.351], [1.712, 7.142, 23.347], [4.274, -0.07, 17.24], [1.749, 5.39, 21.392], [9.859, 7.248, 18.029], [5.806, 3.585, 19.74], [4.473, 5.391, 21.588], [0.337, 0.147, 21.88], [2.725, 3.992, 14.535], [8.588, 8.954, 17.791], [3.263, 8.55, 17.547], [2.099, 8.873, 19.309], [1.906, 1.846, 19.319], [9.404, 7.141, 23.4], [0.59, 0.199, 19.784], [0.34, 7.142, 21.876], [5.591, 7.14, 21.881], [3.004, 5.39, 22.976], [3.003, 1.893, 22.979], [4.153, 7.14, 23.404], [7.307, 5.411, 19.317], [3.004, 8.89, 22.978], [6.996, 1.892, 21.398], [6.96, 0.142, 23.351], [4.626, 7.185, 17.925], [6.504, 2.804, 15.412], [3.097, 3.54, 19.487], [9.984, -0.172, 15.878], [4.66, -0.219, 15.307], [1.696, 8.951, 14.237], [0.229, 7.6, 16.072], [8.291, 5.456, 13.07], [0.929, 9.28, 15.868], [0.479, 4.858, 13.514], [8.037, 2.329, 13.14], [1.426, 1.562, 14.686], [4.573, 3.936, 13.423], [1.806, 2.917, 15.599], [3.554, 5.38, 17.757], [0.233, 3.722, 16.005], [5.519, 1.75, 17.708], [8.122, 0.18, 14.882]]}, "run_times": ["melt and quench of 2 cells with the learned potential PET-MAD, 64 runs (161 atoms): 1,907 to 6,423 s each on 4 vCPUs (AMD EPYC, Intel Xeon).", "r²SCAN relaxation, 124 runs (161 atoms): 119 to 1,151 s each on 16 vCPUs (AMD EPYC, Intel Xeon).", "HSE06 single point, 4 runs (161 atoms): 482 to 932 s each on 16 vCPUs (AMD EPYC, Intel Xeon)."]}